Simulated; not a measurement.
{"series": "Light atoms in amorphous Co₅₀Ti₅₀", "what_changes": "the guest", "about": "These values are gathered from the members' own records, and the series may have further members that aren't given here. A pair of members is compared in the methods that have both. The methods disagree on it if two put it in opposite orders, each by more than any stated margin, and it's otherwise too close to tell if one is within that margin. Signs are counted likewise. A percentage is null where the mean size is within the margin. Agreement between methods doesn't show that they're right.", "quantities": [{"quantity": "the solution energy at a cell's lowest site, from the element's gas (or diamond, or α-boron), in eV", "methods_and_checks": [{"for": ["H"], "about": "Plane-wave PAW DFT in VASP 6.6.1, as means over periodic cells of 100 to 120 atoms that learned potentials quenched. The learned potential PET-OMat-S 1.0 mapped the guest's sites and hops. PBEsol chose among them, and relaxed the lowest site and the highest saddle. r²SCAN and RPBE are single points on those structures, scaled to their own volumes of the host, and may themselves prefer others. r²SCAN overstates this host's moments. No value includes vibrations, and the search can miss a lower site or chain. Between the cells of one glass, the activation energy of diffusion has a standard deviation of about 15%. The solution energy's is 0.06 eV for H in alloys and 0.2 eV in nitrides and carbides (of a typical 0.4 eV), 0.2 to 0.3 eV for N, O and F (about 10%), 0.3 to 0.4 eV for B, C and Cl (35 to 50%), and 0.2, 0.45 and 0.7 eV for He, S and Ar (about 20%). Br's is 0.7 eV, as large as its typical value. A smaller difference between two hosts may be chance. Its check against measurements missed. With zero-point terms, the main method's activation energies for H's hops in Pd–Si, Pd–Cu–Si and Fe–Ni–B were off by +32, +43 and −3%, or 26% on average, for a mark of 25% that was set beforehand. Four of those six measurements are of local hops, and against the two of long-range diffusion ours are about 50 and 80% too high. Near room temperature D was too low in all four glasses, by about 4 times (Fe–Ni–B), 30 (Pd–Si), several hundred or more (Ni–P) and 10⁵ (Ni–Zr, whose samples had less Zr and a few per cent of H). As effective barriers those are 34% too high on average, for the same mark, and their differences between the glasses were worse than a guess of none. In Pd–Si, r²SCAN's solution energy matched one that we derived from an isotherm, which is unsure by about 30%, while PBEsol's was 140% deeper and RPBE's about zero. The measured Fe–Ni glasses mostly had P or Mo too. A sample's H may fill its deepest sites, and against heavily loaded Ni–Zr and Ti–Ni our activation energies are about 70% higher."}, {"for": ["B"], "about": "Plane-wave PAW DFT in VASP 6.6.1, as means over periodic cells of 100 to 120 atoms that learned potentials quenched. The learned potential PET-OMat-S 1.0 mapped the guest's sites and hops. PBEsol chose among them, and relaxed the lowest site and the highest saddle. r²SCAN and RPBE are single points on those structures, scaled to their own volumes of the host, and may themselves prefer others. r²SCAN overstates this host's moments. No value includes vibrations, and the search can miss a lower site or chain. Between the cells of one glass, the activation energy of diffusion has a standard deviation of about 15%. The solution energy's is 0.06 eV for H in alloys and 0.2 eV in nitrides and carbides (of a typical 0.4 eV), 0.2 to 0.3 eV for N, O and F (about 10%), 0.3 to 0.4 eV for B, C and Cl (35 to 50%), and 0.2, 0.45 and 0.7 eV for He, S and Ar (about 20%). Br's is 0.7 eV, as large as its typical value. A smaller difference between two hosts may be chance. Its check against one experiment passed, which shows little. For B in a Ti–Ni glass, r²SCAN's activation energy of diffusion was 19% too low, and the effective barrier from D at 644 K was 3% too high, for marks of 25% that were set beforehand. That measurement was known to us, and the glass's own atoms probably move with the B. No other host or quantity was checked."}, {"for": ["C", "N", "Cl"], "about": "Plane-wave PAW DFT in VASP 6.6.1, as means over periodic cells of 100 to 120 atoms that learned potentials quenched. The learned potential PET-OMat-S 1.0 mapped the guest's sites and hops. PBEsol chose among them, and relaxed the lowest site and the highest saddle. r²SCAN and RPBE are single points on those structures, scaled to their own volumes of the host, and may themselves prefer others. r²SCAN overstates this host's moments. No value includes vibrations, and the search can miss a lower site or chain. Between the cells of one glass, the activation energy of diffusion has a standard deviation of about 15%. The solution energy's is 0.06 eV for H in alloys and 0.2 eV in nitrides and carbides (of a typical 0.4 eV), 0.2 to 0.3 eV for N, O and F (about 10%), 0.3 to 0.4 eV for B, C and Cl (35 to 50%), and 0.2, 0.45 and 0.7 eV for He, S and Ar (about 20%). Br's is 0.7 eV, as large as its typical value. A smaller difference between two hosts may be chance. This sort of case hasn't been checked against measurements. For H in metallic glasses, the same calculation mostly gave barriers that were too high, by 30 to 80%, and too low a D."}, {"for": ["F"], "about": "Plane-wave PAW DFT in VASP 6.6.1, as means over periodic cells of 100 to 120 atoms that learned potentials quenched. The learned potential PET-MAD-S 1.6 mapped the guest's sites and hops. PBEsol chose among them, and relaxed the lowest site and the highest saddle. r²SCAN and RPBE are single points on those structures, scaled to their own volumes of the host, and may themselves prefer others. r²SCAN overstates this host's moments. No value includes vibrations, and the search can miss a lower site or chain. Between the cells of one glass, the activation energy of diffusion has a standard deviation of about 15%. The solution energy's is 0.06 eV for H in alloys and 0.2 eV in nitrides and carbides (of a typical 0.4 eV), 0.2 to 0.3 eV for N, O and F (about 10%), 0.3 to 0.4 eV for B, C and Cl (35 to 50%), and 0.2, 0.45 and 0.7 eV for He, S and Ar (about 20%). Br's is 0.7 eV, as large as its typical value. A smaller difference between two hosts may be chance. This sort of case hasn't been checked against measurements. For H in metallic glasses, the same calculation mostly gave barriers that were too high, by 30 to 80%, and too low a D."}], "members": [{"member": "H"}, {"member": "B"}, {"member": "C"}, {"member": "N"}, {"member": "F"}, {"member": "Cl"}]}, {"quantity": "the activation energy of permeation: the highest saddle on the lowest endless chain, from the element's gas (or diamond, or α-boron), in eV", "methods_and_checks": [{"for": ["H"], "about": "Plane-wave PAW DFT in VASP 6.6.1, as means over periodic cells of 100 to 120 atoms that learned potentials quenched. The learned potential PET-OMat-S 1.0 mapped the guest's sites and hops. PBEsol chose among them, and relaxed the lowest site and the highest saddle. r²SCAN and RPBE are single points on those structures, scaled to their own volumes of the host, and may themselves prefer others. r²SCAN overstates this host's moments. No value includes vibrations, and the search can miss a lower site or chain. Between the cells of one glass, the activation energy of diffusion has a standard deviation of about 15%. The solution energy's is 0.06 eV for H in alloys and 0.2 eV in nitrides and carbides (of a typical 0.4 eV), 0.2 to 0.3 eV for N, O and F (about 10%), 0.3 to 0.4 eV for B, C and Cl (35 to 50%), and 0.2, 0.45 and 0.7 eV for He, S and Ar (about 20%). Br's is 0.7 eV, as large as its typical value. A smaller difference between two hosts may be chance. Its check against measurements missed. With zero-point terms, the main method's activation energies for H's hops in Pd–Si, Pd–Cu–Si and Fe–Ni–B were off by +32, +43 and −3%, or 26% on average, for a mark of 25% that was set beforehand. Four of those six measurements are of local hops, and against the two of long-range diffusion ours are about 50 and 80% too high. Near room temperature D was too low in all four glasses, by about 4 times (Fe–Ni–B), 30 (Pd–Si), several hundred or more (Ni–P) and 10⁵ (Ni–Zr, whose samples had less Zr and a few per cent of H). As effective barriers those are 34% too high on average, for the same mark, and their differences between the glasses were worse than a guess of none. In Pd–Si, r²SCAN's solution energy matched one that we derived from an isotherm, which is unsure by about 30%, while PBEsol's was 140% deeper and RPBE's about zero. The measured Fe–Ni glasses mostly had P or Mo too. A sample's H may fill its deepest sites, and against heavily loaded Ni–Zr and Ti–Ni our activation energies are about 70% higher."}, {"for": ["B"], "about": "Plane-wave PAW DFT in VASP 6.6.1, as means over periodic cells of 100 to 120 atoms that learned potentials quenched. The learned potential PET-OMat-S 1.0 mapped the guest's sites and hops. PBEsol chose among them, and relaxed the lowest site and the highest saddle. r²SCAN and RPBE are single points on those structures, scaled to their own volumes of the host, and may themselves prefer others. r²SCAN overstates this host's moments. No value includes vibrations, and the search can miss a lower site or chain. Between the cells of one glass, the activation energy of diffusion has a standard deviation of about 15%. The solution energy's is 0.06 eV for H in alloys and 0.2 eV in nitrides and carbides (of a typical 0.4 eV), 0.2 to 0.3 eV for N, O and F (about 10%), 0.3 to 0.4 eV for B, C and Cl (35 to 50%), and 0.2, 0.45 and 0.7 eV for He, S and Ar (about 20%). Br's is 0.7 eV, as large as its typical value. A smaller difference between two hosts may be chance. Its check against one experiment passed, which shows little. For B in a Ti–Ni glass, r²SCAN's activation energy of diffusion was 19% too low, and the effective barrier from D at 644 K was 3% too high, for marks of 25% that were set beforehand. That measurement was known to us, and the glass's own atoms probably move with the B. No other host or quantity was checked."}, {"for": ["C", "N", "Cl"], "about": "Plane-wave PAW DFT in VASP 6.6.1, as means over periodic cells of 100 to 120 atoms that learned potentials quenched. The learned potential PET-OMat-S 1.0 mapped the guest's sites and hops. PBEsol chose among them, and relaxed the lowest site and the highest saddle. r²SCAN and RPBE are single points on those structures, scaled to their own volumes of the host, and may themselves prefer others. r²SCAN overstates this host's moments. No value includes vibrations, and the search can miss a lower site or chain. Between the cells of one glass, the activation energy of diffusion has a standard deviation of about 15%. The solution energy's is 0.06 eV for H in alloys and 0.2 eV in nitrides and carbides (of a typical 0.4 eV), 0.2 to 0.3 eV for N, O and F (about 10%), 0.3 to 0.4 eV for B, C and Cl (35 to 50%), and 0.2, 0.45 and 0.7 eV for He, S and Ar (about 20%). Br's is 0.7 eV, as large as its typical value. A smaller difference between two hosts may be chance. This sort of case hasn't been checked against measurements. For H in metallic glasses, the same calculation mostly gave barriers that were too high, by 30 to 80%, and too low a D."}, {"for": ["F"], "about": "Plane-wave PAW DFT in VASP 6.6.1, as means over periodic cells of 100 to 120 atoms that learned potentials quenched. The learned potential PET-MAD-S 1.6 mapped the guest's sites and hops. PBEsol chose among them, and relaxed the lowest site and the highest saddle. r²SCAN and RPBE are single points on those structures, scaled to their own volumes of the host, and may themselves prefer others. r²SCAN overstates this host's moments. No value includes vibrations, and the search can miss a lower site or chain. Between the cells of one glass, the activation energy of diffusion has a standard deviation of about 15%. The solution energy's is 0.06 eV for H in alloys and 0.2 eV in nitrides and carbides (of a typical 0.4 eV), 0.2 to 0.3 eV for N, O and F (about 10%), 0.3 to 0.4 eV for B, C and Cl (35 to 50%), and 0.2, 0.45 and 0.7 eV for He, S and Ar (about 20%). Br's is 0.7 eV, as large as its typical value. A smaller difference between two hosts may be chance. This sort of case hasn't been checked against measurements. For H in metallic glasses, the same calculation mostly gave barriers that were too high, by 30 to 80%, and too low a D."}], "members": [{"member": "H"}, {"member": "B"}, {"member": "C"}, {"member": "N"}, {"member": "F"}, {"member": "Cl"}]}, {"quantity": "the activation energy of diffusion: the highest saddle on the lowest endless chain, over the lowest site, in eV", "methods_and_checks": [{"for": ["H"], "about": "Plane-wave PAW DFT in VASP 6.6.1, as means over periodic cells of 100 to 120 atoms that learned potentials quenched. The learned potential PET-OMat-S 1.0 mapped the guest's sites and hops. PBEsol chose among them, and relaxed the lowest site and the highest saddle. r²SCAN and RPBE are single points on those structures, scaled to their own volumes of the host, and may themselves prefer others. r²SCAN overstates this host's moments. No value includes vibrations, and the search can miss a lower site or chain. Between the cells of one glass, the activation energy of diffusion has a standard deviation of about 15%. The solution energy's is 0.06 eV for H in alloys and 0.2 eV in nitrides and carbides (of a typical 0.4 eV), 0.2 to 0.3 eV for N, O and F (about 10%), 0.3 to 0.4 eV for B, C and Cl (35 to 50%), and 0.2, 0.45 and 0.7 eV for He, S and Ar (about 20%). Br's is 0.7 eV, as large as its typical value. A smaller difference between two hosts may be chance. Its check against measurements missed. With zero-point terms, the main method's activation energies for H's hops in Pd–Si, Pd–Cu–Si and Fe–Ni–B were off by +32, +43 and −3%, or 26% on average, for a mark of 25% that was set beforehand. Four of those six measurements are of local hops, and against the two of long-range diffusion ours are about 50 and 80% too high. Near room temperature D was too low in all four glasses, by about 4 times (Fe–Ni–B), 30 (Pd–Si), several hundred or more (Ni–P) and 10⁵ (Ni–Zr, whose samples had less Zr and a few per cent of H). As effective barriers those are 34% too high on average, for the same mark, and their differences between the glasses were worse than a guess of none. In Pd–Si, r²SCAN's solution energy matched one that we derived from an isotherm, which is unsure by about 30%, while PBEsol's was 140% deeper and RPBE's about zero. The measured Fe–Ni glasses mostly had P or Mo too. A sample's H may fill its deepest sites, and against heavily loaded Ni–Zr and Ti–Ni our activation energies are about 70% higher."}, {"for": ["B"], "about": "Plane-wave PAW DFT in VASP 6.6.1, as means over periodic cells of 100 to 120 atoms that learned potentials quenched. The learned potential PET-OMat-S 1.0 mapped the guest's sites and hops. PBEsol chose among them, and relaxed the lowest site and the highest saddle. r²SCAN and RPBE are single points on those structures, scaled to their own volumes of the host, and may themselves prefer others. r²SCAN overstates this host's moments. No value includes vibrations, and the search can miss a lower site or chain. Between the cells of one glass, the activation energy of diffusion has a standard deviation of about 15%. The solution energy's is 0.06 eV for H in alloys and 0.2 eV in nitrides and carbides (of a typical 0.4 eV), 0.2 to 0.3 eV for N, O and F (about 10%), 0.3 to 0.4 eV for B, C and Cl (35 to 50%), and 0.2, 0.45 and 0.7 eV for He, S and Ar (about 20%). Br's is 0.7 eV, as large as its typical value. A smaller difference between two hosts may be chance. Its check against one experiment passed, which shows little. For B in a Ti–Ni glass, r²SCAN's activation energy of diffusion was 19% too low, and the effective barrier from D at 644 K was 3% too high, for marks of 25% that were set beforehand. That measurement was known to us, and the glass's own atoms probably move with the B. No other host or quantity was checked."}, {"for": ["C", "N", "Cl"], "about": "Plane-wave PAW DFT in VASP 6.6.1, as means over periodic cells of 100 to 120 atoms that learned potentials quenched. The learned potential PET-OMat-S 1.0 mapped the guest's sites and hops. PBEsol chose among them, and relaxed the lowest site and the highest saddle. r²SCAN and RPBE are single points on those structures, scaled to their own volumes of the host, and may themselves prefer others. r²SCAN overstates this host's moments. No value includes vibrations, and the search can miss a lower site or chain. Between the cells of one glass, the activation energy of diffusion has a standard deviation of about 15%. The solution energy's is 0.06 eV for H in alloys and 0.2 eV in nitrides and carbides (of a typical 0.4 eV), 0.2 to 0.3 eV for N, O and F (about 10%), 0.3 to 0.4 eV for B, C and Cl (35 to 50%), and 0.2, 0.45 and 0.7 eV for He, S and Ar (about 20%). Br's is 0.7 eV, as large as its typical value. A smaller difference between two hosts may be chance. This sort of case hasn't been checked against measurements. For H in metallic glasses, the same calculation mostly gave barriers that were too high, by 30 to 80%, and too low a D."}, {"for": ["F"], "about": "Plane-wave PAW DFT in VASP 6.6.1, as means over periodic cells of 100 to 120 atoms that learned potentials quenched. The learned potential PET-MAD-S 1.6 mapped the guest's sites and hops. PBEsol chose among them, and relaxed the lowest site and the highest saddle. r²SCAN and RPBE are single points on those structures, scaled to their own volumes of the host, and may themselves prefer others. r²SCAN overstates this host's moments. No value includes vibrations, and the search can miss a lower site or chain. Between the cells of one glass, the activation energy of diffusion has a standard deviation of about 15%. The solution energy's is 0.06 eV for H in alloys and 0.2 eV in nitrides and carbides (of a typical 0.4 eV), 0.2 to 0.3 eV for N, O and F (about 10%), 0.3 to 0.4 eV for B, C and Cl (35 to 50%), and 0.2, 0.45 and 0.7 eV for He, S and Ar (about 20%). Br's is 0.7 eV, as large as its typical value. A smaller difference between two hosts may be chance. This sort of case hasn't been checked against measurements. For H in metallic glasses, the same calculation mostly gave barriers that were too high, by 30 to 80%, and too low a D."}], "members": [{"member": "H"}, {"member": "B"}, {"member": "C"}, {"member": "N"}, {"member": "F"}, {"member": "Cl"}]}]}